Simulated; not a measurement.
{"formula": "SbAsTeSe2", "space_group": "R3m", "property": "infrared spectrum", "method": {"name": "r²SCAN+rVV10, from the harmonic vibrations at Γ and the Born charges, with the response to a field in r²SCAN", "program": "dft", "known_error": "In our tests of r²SCAN on 200 measured infrared and Raman lines of 41 crystals, half of the frequencies were within 1.6% and nine in ten within 7%, soft ones worst, but no intensity was compared with a measurement."}, "notes": ["By symmetry, the optical modes are 4A1 + 4E, seen in both Raman and infrared spectra.", "Only a few kinds of bond are examined in naming a mode's motion, so it may also stretch others.", "The lines are at their harmonic, transverse frequencies. Stability away from Γ wasn't calculated. Intensities are areas, averaged over directions and for a mole of the formula as it's written. A relative one has the largest as 100. Brackets give the direction of the field that is absorbed. Only the main shares of the kinetic energy are given.", "The remaining notes are on the crystal's structure and ground state.", "The ground state's two gaps alone don't show whether spin–orbit coupling has inverted the bands.", "Without spin–orbit coupling, a narrow gap in r²SCAN+rVV10 of a compound of Sb, Te, Hg or Tl can be too wide as well as too narrow.", "With spin–orbit coupling a gap in r²SCAN+rVV10 is usually too narrow, unless the bands are inverted, so it needn't be nearer the real one than the gap without."], "caution": "Some of these results are doubtful; see the notes after them.", "values": {"infrared_active_lines": 8, "strongest_line_cm-1": null}, "structure": {"cell": {"a": 3.994, "c": 29.117}, "sites": [["Sb", "3a", 0, 0, 0], ["As", "3a", 0, 0, 0.2115], ["Te", "3a", 0, 0, 0.8235], ["Se", "3a", 0, 0, 0.3875], ["Se", "3a", 0, 0, 0.6035]], "relaxed_in": "r²SCAN+rVV10", "starting_structure": "a calculated one, made by putting other elements into a structure from the Materials Project or the Crystallography Open Database and relaxing it with the learned potential PET-OMat"}, "ground_state": {"method": "r²SCAN+rVV10", "program": "dft", "energy_above_hull_meV_per_atom": 6, "magnetic_order": "none"}, "notes_on_the_results": {"notes": ["In r²SCAN+rVV10 the least direct gap is only 0.28 eV, under our limit of 0.3 eV, below which the response to a field may not be converged. So the spectrum's numbers are only as calculated, and none but the number of lines counts as a value.", "The Born charges, as means over directions and each element's atoms, are 6.29 for Sb, 5.93 for As, −2.50 for Te and −4.86 for Se. A line's dipole needn't follow from the mean Born charges, since their principal values run from 2.68 to 8.09 for Sb, from 2.28 to 7.75 for As, from −3.87 to 0.24 for Te and from −6.40 to −1.76 for Se.", "Spin–orbit coupling may invert the bands, and these values, which leave it out, could then be far off."]}, "run_times": {"this_property": ["r²SCAN+rVV10 finite-difference Γ-point phonons with their ground state (5 atoms, 392 k-points): 38 s on 16 vCPUs (AMD EPYC).", "r²SCAN DFPT permittivity and Born charges with their ground state (5 atoms, 392 k-points, further k-points of its own for the field's response): 62 s on 16 vCPUs (AMD EPYC).", "Together these used 27 vCPU-minutes."]}}